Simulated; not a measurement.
{"series": "A molecule breaks one of a surface atom's bonds (the proton's relay: none; the surface: β-Si₃N₄(0001) with 6.0 NH₂ and 6.0 NH per nm²; the site: 1; the bond: to *N (a back bond); the atom's end groups: F₃; the atom's bonds to the solid: 1; the earlier steps: 2 × HF)", "what_changes": "the etchant", "about": "These values are gathered from the members' own records, and the series may have further members that aren't given here. A pair of members is compared in the methods that have both. The methods disagree on it if two put it in opposite orders, each by more than any stated margin, and it's otherwise too close to tell if one is within that margin. Signs are counted likewise. A percentage is null where the mean size is within the margin. Agreement between methods doesn't show that they're right.", "quantities": [{"quantity": "the barrier from the lowest earlier minimum on the surface to the saddle, in eV", "methods_and_checks": [{"for": ["CF₄", "ClF₃", "PF₅"], "about": "Plane-wave PAW DFT on slabs in the DFT code, with no zero-point terms. A learned potential proposed the structures, r²SCAN+rVV10 converged them, and any other method is a single point on those. Where 17 saddles from the same search were set against experiments, mostly for small molecules on silicon and metals, r²SCAN+rVV10's energy from the gas was off by 0.38 eV on average (70% of their mean size), and too low in 16. Against seven measured activation energies of eliminations from silanes, halodisilanes and germanes in the gas, r²SCAN+rVV10 with zero-point terms was off by 0.18 eV on average (8%), and missed our mark on the changes between like reactions (0.28 eV off, or about 100% of their mean size). On those molecules ωB97M-V (7%) and CCSD(T) (5%) met our marks. The highest step of one atom's removal didn't predict the measured activation energies of eight whole etches of Si and SiO₂, and missed our mark. Three of those, all by halogens or their atoms, had a stage for which no path to a stable product was found, and the other five were off by 0.8 eV on average (about 80%). RPBE has no dispersion term, so can put a state that dispersion binds, as it does a large adsorbed molecule, far too high. The methods' agreement is therefore also counted without it."}, {"for": ["HCOOH", "HCl", "HF", "H₂O", "NH₃"], "about": "Plane-wave PAW DFT on slabs in the DFT code, with no zero-point terms. A learned potential proposed the structures, r²SCAN+rVV10 converged them, and any other method is a single point on those. Where 17 saddles from the same search were set against experiments, mostly for small molecules on silicon and metals, r²SCAN+rVV10's energy from the gas was off by 0.38 eV on average (70% of their mean size), and too low in 16. Against seven measured activation energies of eliminations from silanes, halodisilanes and germanes in the gas, r²SCAN+rVV10 with zero-point terms was off by 0.18 eV on average (8%), and missed our mark on the changes between like reactions (0.28 eV off, or about 100% of their mean size). On those molecules ωB97M-V (7%) and CCSD(T) (5%) met our marks. The highest step of one atom's removal didn't predict the measured activation energies of eight whole etches of Si and SiO₂, and missed our mark. Three of those, all by halogens or their atoms, had a stage for which no path to a stable product was found, and the other five were off by 0.8 eV on average (about 80%). RPBE has no dispersion term, so can put a state that dispersion binds, as it does a large adsorbed molecule, far too high. The methods' agreement is therefore also counted without it. A value “on a cluster” is a hybrid's on the slab, corrected to the named method on a cluster that is cut from it, and so isn't independent of that hybrid's."}], "members": [{"member": "CF₄", "note": "No path was found. It counts from a form of the surface 0.13 eV below the prepared one."}, {"member": "ClF₃", "note": "No path was found."}, {"member": "HCOOH", "note": "Its own record lists a doubt.", "r²SCAN+rVV10": 0.84, "CCSD(T) on a cluster": 0.95, "HSE06-D3(BJ)": 0.86, "rev-vdW-DF2": 0.79, "RPBE": 1.04, "ωB97M-V": 0.86}, {"member": "HCl", "note": "Its own record lists a doubt. In its adsorbed complex a proton is shared or has passed to a base. It counts from a form of the surface 0.13 eV below the prepared one.", "r²SCAN+rVV10": 1.44, "CCSD(T) on a cluster": 1.42, "HSE06-D3(BJ)": 1.49, "rev-vdW-DF2": 1.33, "RPBE": 1.33, "ωB97M-V": 1.47}, {"member": "HF", "note": "Its own record lists a doubt. Its path starts after some of the surface's atoms have changed their bonds, whose barrier wasn't calculated.", "r²SCAN+rVV10": 0.94, "CCSD(T) on a cluster": 1.04, "HSE06-D3(BJ)": 0.98, "rev-vdW-DF2": 0.88, "RPBE": 1.01, "ωB97M-V": 0.97}, {"member": "H₂O", "note": "Its own record lists a doubt. It counts from a form of the surface 0.13 eV below the prepared one.", "r²SCAN+rVV10": 1.11, "CCSD(T) on a cluster": 1.25, "HSE06-D3(BJ)": 1.18, "rev-vdW-DF2": 1.07, "RPBE": 1.08, "ωB97M-V": 1.21}, {"member": "NH₃", "note": "Its own record lists a doubt. It counts from a form of the surface 0.13 eV below the prepared one.", "r²SCAN+rVV10": 0.98, "CCSD(T) on a cluster": 1.1, "HSE06-D3(BJ)": 1.04, "rev-vdW-DF2": 0.94, "RPBE": 1.04, "ωB97M-V": 1.09}, {"member": "PF₅", "note": "Its own record lists a doubt. It counts from a form of the surface 0.13 eV below the prepared one.", "r²SCAN+rVV10": 1.53, "HSE06-D3(BJ)": 1.71, "rev-vdW-DF2": 1.52, "RPBE": 2.41, "ωB97M-V": 1.67}], "agreement": {"margin": 0.03, "all methods but CCSD(T) on a cluster and RPBE": {"on_each_member's_sign": {"agree": 6, "disagree": 0}, "on_each_pair's_order": {"agree": 15, "disagree": 0}}, "all methods": {"on_each_member's_sign": {"agree": 6, "disagree": 0}, "on_each_pair's_order": {"agree": 12, "disagree": 0, "too_close_to_tell": 3}}, "HSE06-D3(BJ) against r²SCAN+rVV10": {"on_each_member's_sign": {"agree": 6, "disagree": 0}, "on_each_pair's_order": {"agree": 15, "disagree": 0}, "mean_difference": 0.07, "mean_absolute_difference_as_percent_of_the_mean_size": 6.1, "mean_absolute_difference_in_changes_between_members_as_percent_of_their_mean_size": 17.7}, "rev-vdW-DF2 against r²SCAN+rVV10": {"on_each_member's_sign": {"agree": 6, "disagree": 0}, "on_each_pair's_order": {"agree": 15, "disagree": 0}, "mean_difference": -0.0517, "mean_absolute_difference_as_percent_of_the_mean_size": 4.5, "mean_absolute_difference_in_changes_between_members_as_percent_of_their_mean_size": 11.2}, "ωB97M-V against r²SCAN+rVV10": {"on_each_member's_sign": {"agree": 6, "disagree": 0}, "on_each_pair's_order": {"agree": 15, "disagree": 0}, "mean_difference": 0.0717, "mean_absolute_difference_as_percent_of_the_mean_size": 6.3, "mean_absolute_difference_in_changes_between_members_as_percent_of_their_mean_size": 17.9}, "RPBE against r²SCAN+rVV10": {"on_each_member's_sign": {"agree": 6, "disagree": 0}, "on_each_pair's_order": {"agree": 12, "disagree": 0, "too_close_to_tell": 3}, "mean_difference": 0.178, "mean_absolute_difference_as_percent_of_the_mean_size": 19.7, "mean_absolute_difference_in_changes_between_members_as_percent_of_their_mean_size": 111.2}, "CCSD(T) on a cluster against r²SCAN+rVV10": {"on_each_member's_sign": {"agree": 5, "disagree": 0}, "on_each_pair's_order": {"agree": 10, "disagree": 0}, "mean_difference": 0.09, "mean_absolute_difference_as_percent_of_the_mean_size": 9.2, "mean_absolute_difference_in_changes_between_members_as_percent_of_their_mean_size": 24.8}}}, {"quantity": "the largest rise on the whole way from the reactants to the products, any desorption included, in eV", "methods_and_checks": [{"for": ["CF₄", "ClF₃", "PF₅"], "about": "Plane-wave PAW DFT on slabs in the DFT code, with no zero-point terms. A learned potential proposed the structures, r²SCAN+rVV10 converged them, and any other method is a single point on those. Where 17 saddles from the same search were set against experiments, mostly for small molecules on silicon and metals, r²SCAN+rVV10's energy from the gas was off by 0.38 eV on average (70% of their mean size), and too low in 16. Against seven measured activation energies of eliminations from silanes, halodisilanes and germanes in the gas, r²SCAN+rVV10 with zero-point terms was off by 0.18 eV on average (8%), and missed our mark on the changes between like reactions (0.28 eV off, or about 100% of their mean size). On those molecules ωB97M-V (7%) and CCSD(T) (5%) met our marks. The highest step of one atom's removal didn't predict the measured activation energies of eight whole etches of Si and SiO₂, and missed our mark. Three of those, all by halogens or their atoms, had a stage for which no path to a stable product was found, and the other five were off by 0.8 eV on average (about 80%). RPBE has no dispersion term, so can put a state that dispersion binds, as it does a large adsorbed molecule, far too high. The methods' agreement is therefore also counted without it."}, {"for": ["HCOOH", "HCl", "HF", "H₂O", "NH₃"], "about": "Plane-wave PAW DFT on slabs in the DFT code, with no zero-point terms. A learned potential proposed the structures, r²SCAN+rVV10 converged them, and any other method is a single point on those. Where 17 saddles from the same search were set against experiments, mostly for small molecules on silicon and metals, r²SCAN+rVV10's energy from the gas was off by 0.38 eV on average (70% of their mean size), and too low in 16. Against seven measured activation energies of eliminations from silanes, halodisilanes and germanes in the gas, r²SCAN+rVV10 with zero-point terms was off by 0.18 eV on average (8%), and missed our mark on the changes between like reactions (0.28 eV off, or about 100% of their mean size). On those molecules ωB97M-V (7%) and CCSD(T) (5%) met our marks. The highest step of one atom's removal didn't predict the measured activation energies of eight whole etches of Si and SiO₂, and missed our mark. Three of those, all by halogens or their atoms, had a stage for which no path to a stable product was found, and the other five were off by 0.8 eV on average (about 80%). RPBE has no dispersion term, so can put a state that dispersion binds, as it does a large adsorbed molecule, far too high. The methods' agreement is therefore also counted without it. A value “on a cluster” is a hybrid's on the slab, corrected to the named method on a cluster that is cut from it, and so isn't independent of that hybrid's."}], "members": [{"member": "CF₄", "note": "No path was found. It counts from a form of the surface 0.13 eV below the prepared one."}, {"member": "ClF₃", "note": "No path was found."}, {"member": "HCOOH", "note": "Its own record lists a doubt.", "r²SCAN+rVV10": 1.01, "CCSD(T) on a cluster": 0.95, "HSE06-D3(BJ)": 0.97, "rev-vdW-DF2": 0.83, "RPBE": 1.04, "ωB97M-V": 0.98}, {"member": "HCl", "note": "Its own record lists a doubt. In its adsorbed complex a proton is shared or has passed to a base. It counts from a form of the surface 0.13 eV below the prepared one.", "r²SCAN+rVV10": 1.44, "CCSD(T) on a cluster": 1.42, "HSE06-D3(BJ)": 1.49, "rev-vdW-DF2": 1.33, "RPBE": 1.33, "ωB97M-V": 1.47}, {"member": "HF", "note": "Its own record lists a doubt. Its path starts after some of the surface's atoms have changed their bonds, whose barrier wasn't calculated.", "r²SCAN+rVV10": 0.94, "CCSD(T) on a cluster": 1.04, "HSE06-D3(BJ)": 0.98, "rev-vdW-DF2": 0.88, "RPBE": 1.01, "ωB97M-V": 0.97}, {"member": "H₂O", "note": "Its own record lists a doubt. It counts from a form of the surface 0.13 eV below the prepared one.", "r²SCAN+rVV10": 1.11, "CCSD(T) on a cluster": 1.25, "HSE06-D3(BJ)": 1.18, "rev-vdW-DF2": 1.07, "RPBE": 1.08, "ωB97M-V": 1.21}, {"member": "NH₃", "note": "Its own record lists a doubt. It counts from a form of the surface 0.13 eV below the prepared one.", "r²SCAN+rVV10": 0.98, "CCSD(T) on a cluster": 1.1, "HSE06-D3(BJ)": 1.04, "rev-vdW-DF2": 0.94, "RPBE": 1.04, "ωB97M-V": 1.09}, {"member": "PF₅", "note": "Its own record lists a doubt. It counts from a form of the surface 0.13 eV below the prepared one.", "r²SCAN+rVV10": 1.53, "HSE06-D3(BJ)": 1.71, "rev-vdW-DF2": 1.52, "RPBE": 2.66, "ωB97M-V": 1.67}], "agreement": {"margin": 0.03, "all methods but CCSD(T) on a cluster and RPBE": {"on_each_member's_sign": {"agree": 6, "disagree": 0}, "on_each_pair's_order": {"agree": 13, "disagree": 1, "too_close_to_tell": 1}}, "all methods": {"on_each_member's_sign": {"agree": 6, "disagree": 0}, "on_each_pair's_order": {"agree": 12, "disagree": 1, "too_close_to_tell": 2}}, "HSE06-D3(BJ) against r²SCAN+rVV10": {"on_each_member's_sign": {"agree": 6, "disagree": 0}, "on_each_pair's_order": {"agree": 13, "disagree": 0, "too_close_to_tell": 2}, "mean_difference": 0.06, "mean_absolute_difference_as_percent_of_the_mean_size": 6.3, "mean_absolute_difference_in_changes_between_members_as_percent_of_their_mean_size": 27.1}, "rev-vdW-DF2 against r²SCAN+rVV10": {"on_each_member's_sign": {"agree": 6, "disagree": 0}, "on_each_pair's_order": {"agree": 13, "disagree": 1, "too_close_to_tell": 1}, "mean_difference": -0.0733, "mean_absolute_difference_as_percent_of_the_mean_size": 6.3, "mean_absolute_difference_in_changes_between_members_as_percent_of_their_mean_size": 24.4}, "ωB97M-V against r²SCAN+rVV10": {"on_each_member's_sign": {"agree": 6, "disagree": 0}, "on_each_pair's_order": {"agree": 13, "disagree": 0, "too_close_to_tell": 2}, "mean_difference": 0.0633, "mean_absolute_difference_as_percent_of_the_mean_size": 6.3, "mean_absolute_difference_in_changes_between_members_as_percent_of_their_mean_size": 26.2}, "RPBE against r²SCAN+rVV10": {"on_each_member's_sign": {"agree": 6, "disagree": 0}, "on_each_pair's_order": {"agree": 12, "disagree": 0, "too_close_to_tell": 3}, "mean_difference": 0.192, "mean_absolute_difference_as_percent_of_the_mean_size": 20.4, "mean_absolute_difference_in_changes_between_members_as_percent_of_their_mean_size": 147.4}, "CCSD(T) on a cluster against r²SCAN+rVV10": {"on_each_member's_sign": {"agree": 5, "disagree": 0}, "on_each_pair's_order": {"agree": 8, "disagree": 1, "too_close_to_tell": 1}, "mean_difference": 0.056, "mean_absolute_difference_as_percent_of_the_mean_size": 8.0, "mean_absolute_difference_in_changes_between_members_as_percent_of_their_mean_size": 47.8}}}, {"quantity": "the saddle's energy from the gas, in eV", "methods_and_checks": [{"for": ["CF₄", "ClF₃", "PF₅"], "about": "Plane-wave PAW DFT on slabs in the DFT code, with no zero-point terms. A learned potential proposed the structures, r²SCAN+rVV10 converged them, and any other method is a single point on those. Where 17 saddles from the same search were set against experiments, mostly for small molecules on silicon and metals, r²SCAN+rVV10's energy from the gas was off by 0.38 eV on average (70% of their mean size), and too low in 16. Against seven measured activation energies of eliminations from silanes, halodisilanes and germanes in the gas, r²SCAN+rVV10 with zero-point terms was off by 0.18 eV on average (8%), and missed our mark on the changes between like reactions (0.28 eV off, or about 100% of their mean size). On those molecules ωB97M-V (7%) and CCSD(T) (5%) met our marks. The highest step of one atom's removal didn't predict the measured activation energies of eight whole etches of Si and SiO₂, and missed our mark. Three of those, all by halogens or their atoms, had a stage for which no path to a stable product was found, and the other five were off by 0.8 eV on average (about 80%). RPBE has no dispersion term, so can put a state that dispersion binds, as it does a large adsorbed molecule, far too high. The methods' agreement is therefore also counted without it."}, {"for": ["HCOOH", "HCl", "HF", "H₂O", "NH₃"], "about": "Plane-wave PAW DFT on slabs in the DFT code, with no zero-point terms. A learned potential proposed the structures, r²SCAN+rVV10 converged them, and any other method is a single point on those. Where 17 saddles from the same search were set against experiments, mostly for small molecules on silicon and metals, r²SCAN+rVV10's energy from the gas was off by 0.38 eV on average (70% of their mean size), and too low in 16. Against seven measured activation energies of eliminations from silanes, halodisilanes and germanes in the gas, r²SCAN+rVV10 with zero-point terms was off by 0.18 eV on average (8%), and missed our mark on the changes between like reactions (0.28 eV off, or about 100% of their mean size). On those molecules ωB97M-V (7%) and CCSD(T) (5%) met our marks. The highest step of one atom's removal didn't predict the measured activation energies of eight whole etches of Si and SiO₂, and missed our mark. Three of those, all by halogens or their atoms, had a stage for which no path to a stable product was found, and the other five were off by 0.8 eV on average (about 80%). RPBE has no dispersion term, so can put a state that dispersion binds, as it does a large adsorbed molecule, far too high. The methods' agreement is therefore also counted without it. A value “on a cluster” is a hybrid's on the slab, corrected to the named method on a cluster that is cut from it, and so isn't independent of that hybrid's."}], "members": [{"member": "CF₄", "note": "No path was found. It counts from a form of the surface 0.13 eV below the prepared one."}, {"member": "ClF₃", "note": "No path was found."}, {"member": "HCOOH", "note": "Its own record lists a doubt. ", "r²SCAN+rVV10": 0.08, "CCSD(T) on a cluster": 0.28, "HSE06-D3(BJ)": 0.16, "rev-vdW-DF2": 0.13, "RPBE": 0.87, "ωB97M-V": 0.2}, {"member": "HCl", "note": "Its own record lists a doubt. In its adsorbed complex a proton is shared or has passed to a base. It counts from a form of the surface 0.13 eV below the prepared one.", "r²SCAN+rVV10": 0.31, "CCSD(T) on a cluster": 0.46, "HSE06-D3(BJ)": 0.35, "rev-vdW-DF2": 0.32, "RPBE": 0.84, "ωB97M-V": 0.45}, {"member": "HF", "note": "Its own record lists a doubt. Its path starts after some of the surface's atoms have changed their bonds, whose barrier wasn't calculated.", "r²SCAN+rVV10": 0.09, "CCSD(T) on a cluster": 0.38, "HSE06-D3(BJ)": 0.29, "rev-vdW-DF2": 0.13, "RPBE": 0.44, "ωB97M-V": 0.28}, {"member": "H₂O", "note": "Its own record lists a doubt. It counts from a form of the surface 0.13 eV below the prepared one.", "r²SCAN+rVV10": 0.52, "CCSD(T) on a cluster": 0.74, "HSE06-D3(BJ)": 0.66, "rev-vdW-DF2": 0.57, "RPBE": 1.02, "ωB97M-V": 0.68}, {"member": "NH₃", "note": "Its own record lists a doubt. It counts from a form of the surface 0.13 eV below the prepared one.", "r²SCAN+rVV10": 0.52, "CCSD(T) on a cluster": 0.66, "HSE06-D3(BJ)": 0.57, "rev-vdW-DF2": 0.53, "RPBE": 0.99, "ωB97M-V": 0.66}, {"member": "PF₅", "note": "Its own record lists a doubt. It counts from a form of the surface 0.13 eV below the prepared one.", "r²SCAN+rVV10": 1.18, "HSE06-D3(BJ)": 1.44, "rev-vdW-DF2": 1.3, "RPBE": 2.66, "ωB97M-V": 1.35}], "agreement": {"margin": 0.03, "all methods but CCSD(T) on a cluster and RPBE": {"on_each_member's_sign": {"agree": 6, "disagree": 0}, "on_each_pair's_order": {"agree": 13, "disagree": 0, "too_close_to_tell": 2}}, "all methods": {"on_each_member's_sign": {"agree": 6, "disagree": 0}, "on_each_pair's_order": {"agree": 12, "disagree": 1, "too_close_to_tell": 2}}, "HSE06-D3(BJ) against r²SCAN+rVV10": {"on_each_member's_sign": {"agree": 6, "disagree": 0}, "on_each_pair's_order": {"agree": 13, "disagree": 0, "too_close_to_tell": 2}, "mean_difference": 0.128, "mean_absolute_difference_as_percent_of_the_mean_size": 28.5, "mean_absolute_difference_in_changes_between_members_as_percent_of_their_mean_size": 23.0}, "rev-vdW-DF2 against r²SCAN+rVV10": {"on_each_member's_sign": {"agree": 6, "disagree": 0}, "on_each_pair's_order": {"agree": 13, "disagree": 0, "too_close_to_tell": 2}, "mean_difference": 0.0467, "mean_absolute_difference_as_percent_of_the_mean_size": 10.4, "mean_absolute_difference_in_changes_between_members_as_percent_of_their_mean_size": 9.7}, "ωB97M-V against r²SCAN+rVV10": {"on_each_member's_sign": {"agree": 6, "disagree": 0}, "on_each_pair's_order": {"agree": 13, "disagree": 0, "too_close_to_tell": 2}, "mean_difference": 0.153, "mean_absolute_difference_as_percent_of_the_mean_size": 34.1, "mean_absolute_difference_in_changes_between_members_as_percent_of_their_mean_size": 6.6}, "RPBE against r²SCAN+rVV10": {"on_each_member's_sign": {"agree": 6, "disagree": 0}, "on_each_pair's_order": {"agree": 12, "disagree": 0, "too_close_to_tell": 3}, "mean_difference": 0.687, "mean_absolute_difference_as_percent_of_the_mean_size": 152.6, "mean_absolute_difference_in_changes_between_members_as_percent_of_their_mean_size": 94.9}, "CCSD(T) on a cluster against r²SCAN+rVV10": {"on_each_member's_sign": {"agree": 5, "disagree": 0}, "on_each_pair's_order": {"agree": 8, "disagree": 0, "too_close_to_tell": 2}, "mean_difference": 0.2, "mean_absolute_difference_as_percent_of_the_mean_size": 65.8, "mean_absolute_difference_in_changes_between_members_as_percent_of_their_mean_size": 28.2}}}, {"quantity": "the adsorption energy, in eV", "methods_and_checks": [{"for": ["CF₄", "PF₅"], "about": "Plane-wave PAW DFT on slabs in the DFT code, with no zero-point terms. A learned potential proposed the structures, r²SCAN+rVV10 converged them, and any other method is a single point on those. Where 17 saddles from the same search were set against experiments, mostly for small molecules on silicon and metals, r²SCAN+rVV10's energy from the gas was off by 0.38 eV on average (70% of their mean size), and too low in 16. Against seven measured activation energies of eliminations from silanes, halodisilanes and germanes in the gas, r²SCAN+rVV10 with zero-point terms was off by 0.18 eV on average (8%), and missed our mark on the changes between like reactions (0.28 eV off, or about 100% of their mean size). On those molecules ωB97M-V (7%) and CCSD(T) (5%) met our marks. The highest step of one atom's removal didn't predict the measured activation energies of eight whole etches of Si and SiO₂, and missed our mark. Three of those, all by halogens or their atoms, had a stage for which no path to a stable product was found, and the other five were off by 0.8 eV on average (about 80%). RPBE has no dispersion term, so can put a state that dispersion binds, as it does a large adsorbed molecule, far too high. The methods' agreement is therefore also counted without it."}, {"for": ["HCOOH", "HCl", "HF", "H₂O", "NH₃"], "about": "Plane-wave PAW DFT on slabs in the DFT code, with no zero-point terms. A learned potential proposed the structures, r²SCAN+rVV10 converged them, and any other method is a single point on those. Where 17 saddles from the same search were set against experiments, mostly for small molecules on silicon and metals, r²SCAN+rVV10's energy from the gas was off by 0.38 eV on average (70% of their mean size), and too low in 16. Against seven measured activation energies of eliminations from silanes, halodisilanes and germanes in the gas, r²SCAN+rVV10 with zero-point terms was off by 0.18 eV on average (8%), and missed our mark on the changes between like reactions (0.28 eV off, or about 100% of their mean size). On those molecules ωB97M-V (7%) and CCSD(T) (5%) met our marks. The highest step of one atom's removal didn't predict the measured activation energies of eight whole etches of Si and SiO₂, and missed our mark. Three of those, all by halogens or their atoms, had a stage for which no path to a stable product was found, and the other five were off by 0.8 eV on average (about 80%). RPBE has no dispersion term, so can put a state that dispersion binds, as it does a large adsorbed molecule, far too high. The methods' agreement is therefore also counted without it. A value “on a cluster” is a hybrid's on the slab, corrected to the named method on a cluster that is cut from it, and so isn't independent of that hybrid's."}], "members": [{"member": "CF₄", "note": "Its own record lists a doubt. It counts from a form of the surface 0.13 eV below the prepared one.", "r²SCAN+rVV10": -0.22, "HSE06-D3(BJ)": -0.14, "rev-vdW-DF2": -0.14, "RPBE": 0.15, "ωB97M-V": -0.2}, {"member": "HCOOH", "note": "Its own record lists a doubt. ", "r²SCAN+rVV10": -0.76, "CCSD(T) on a cluster": -0.67, "HSE06-D3(BJ)": -0.7, "rev-vdW-DF2": -0.66, "RPBE": -0.17, "ωB97M-V": -0.66}, {"member": "HCl", "note": "Its own record lists a doubt. In its adsorbed complex a proton is shared or has passed to a base. It counts from a form of the surface 0.13 eV below the prepared one.", "r²SCAN+rVV10": -1.13, "CCSD(T) on a cluster": -0.96, "HSE06-D3(BJ)": -1.14, "rev-vdW-DF2": -1.01, "RPBE": -0.49, "ωB97M-V": -1.02}, {"member": "HF", "note": "Its own record lists a doubt. Its path starts after some of the surface's atoms have changed their bonds, whose barrier wasn't calculated.", "r²SCAN+rVV10": -0.85, "CCSD(T) on a cluster": -0.66, "HSE06-D3(BJ)": -0.69, "rev-vdW-DF2": -0.76, "RPBE": -0.57, "ωB97M-V": -0.69}, {"member": "H₂O", "note": "Its own record lists a doubt. It counts from a form of the surface 0.13 eV below the prepared one.", "CCSD(T) on a cluster": -0.52, "HSE06-D3(BJ)": -0.53, "rev-vdW-DF2": -0.5, "RPBE": -0.06, "ωB97M-V": -0.53}, {"member": "NH₃", "note": "Its own record lists a doubt. It counts from a form of the surface 0.13 eV below the prepared one.", "r²SCAN+rVV10": -0.46, "CCSD(T) on a cluster": -0.44, "HSE06-D3(BJ)": -0.46, "rev-vdW-DF2": -0.41, "RPBE": -0.06, "ωB97M-V": -0.43}, {"member": "PF₅", "note": "Its own record lists a doubt. It counts from a form of the surface 0.13 eV below the prepared one.", "r²SCAN+rVV10": -0.35, "HSE06-D3(BJ)": -0.27, "rev-vdW-DF2": -0.22, "RPBE": 0.25, "ωB97M-V": -0.32}]}, {"quantity": "the reaction energy, in eV", "methods_and_checks": [{"for": ["CF₄", "ClF₃", "PF₅"], "about": "Plane-wave PAW DFT on slabs in the DFT code, with no zero-point terms. A learned potential proposed the structures, r²SCAN+rVV10 converged them, and any other method is a single point on those. Where 17 saddles from the same search were set against experiments, mostly for small molecules on silicon and metals, r²SCAN+rVV10's energy from the gas was off by 0.38 eV on average (70% of their mean size), and too low in 16. Against seven measured activation energies of eliminations from silanes, halodisilanes and germanes in the gas, r²SCAN+rVV10 with zero-point terms was off by 0.18 eV on average (8%), and missed our mark on the changes between like reactions (0.28 eV off, or about 100% of their mean size). On those molecules ωB97M-V (7%) and CCSD(T) (5%) met our marks. The highest step of one atom's removal didn't predict the measured activation energies of eight whole etches of Si and SiO₂, and missed our mark. Three of those, all by halogens or their atoms, had a stage for which no path to a stable product was found, and the other five were off by 0.8 eV on average (about 80%). RPBE has no dispersion term, so can put a state that dispersion binds, as it does a large adsorbed molecule, far too high. The methods' agreement is therefore also counted without it."}, {"for": ["HCOOH", "HCl", "HF", "H₂O", "NH₃"], "about": "Plane-wave PAW DFT on slabs in the DFT code, with no zero-point terms. A learned potential proposed the structures, r²SCAN+rVV10 converged them, and any other method is a single point on those. Where 17 saddles from the same search were set against experiments, mostly for small molecules on silicon and metals, r²SCAN+rVV10's energy from the gas was off by 0.38 eV on average (70% of their mean size), and too low in 16. Against seven measured activation energies of eliminations from silanes, halodisilanes and germanes in the gas, r²SCAN+rVV10 with zero-point terms was off by 0.18 eV on average (8%), and missed our mark on the changes between like reactions (0.28 eV off, or about 100% of their mean size). On those molecules ωB97M-V (7%) and CCSD(T) (5%) met our marks. The highest step of one atom's removal didn't predict the measured activation energies of eight whole etches of Si and SiO₂, and missed our mark. Three of those, all by halogens or their atoms, had a stage for which no path to a stable product was found, and the other five were off by 0.8 eV on average (about 80%). RPBE has no dispersion term, so can put a state that dispersion binds, as it does a large adsorbed molecule, far too high. The methods' agreement is therefore also counted without it. A value “on a cluster” is a hybrid's on the slab, corrected to the named method on a cluster that is cut from it, and so isn't independent of that hybrid's."}], "members": [{"member": "CF₄", "note": "Its own record lists a doubt. It counts from a form of the surface 0.13 eV below the prepared one.", "r²SCAN+rVV10": -0.31, "HSE06-D3(BJ)": -0.06, "rev-vdW-DF2": -0.35, "RPBE": -0.3, "ωB97M-V": -0.27}, {"member": "ClF₃", "note": "Its own record lists a doubt.", "r²SCAN+rVV10": -2.54, "HSE06-D3(BJ)": -2.26, "rev-vdW-DF2": -2.55, "RPBE": -2.4, "ωB97M-V": -2.27}, {"member": "HCOOH", "note": "Its own record lists a doubt. This value counts from a form of the surface 0.13 eV below the prepared one in r²SCAN+rVV10. ", "r²SCAN+rVV10": 0.07, "CCSD(T) on a cluster": -0.01, "HSE06-D3(BJ)": 0.16, "rev-vdW-DF2": 0.04, "RPBE": -0.36, "ωB97M-V": 0.11}, {"member": "HCl", "note": "Its own record lists a doubt. In its adsorbed complex a proton is shared or has passed to a base. It counts from a form of the surface 0.13 eV below the prepared one. ", "r²SCAN+rVV10": -0.02, "CCSD(T) on a cluster": -0.03, "HSE06-D3(BJ)": 0.03, "rev-vdW-DF2": -0.08, "RPBE": -0.58, "ωB97M-V": 0.04}, {"member": "HF", "note": "Its own record lists a doubt. Its path starts after some of the surface's atoms have changed their bonds, whose barrier wasn't calculated.", "r²SCAN+rVV10": -0.61, "CCSD(T) on a cluster": -0.69, "HSE06-D3(BJ)": -0.49, "rev-vdW-DF2": -0.62, "RPBE": -1.25, "ωB97M-V": -0.53}, {"member": "H₂O", "note": "Its own record lists a doubt. It counts from a form of the surface 0.13 eV below the prepared one.", "r²SCAN+rVV10": -0.21, "CCSD(T) on a cluster": -0.26, "HSE06-D3(BJ)": -0.12, "rev-vdW-DF2": -0.25, "RPBE": -0.69, "ωB97M-V": -0.17}, {"member": "NH₃", "note": "Its own record lists a doubt. It counts from a form of the surface 0.13 eV below the prepared one. It's to the lowest product found. The path's own is +0.33 eV in r²SCAN+rVV10. ", "r²SCAN+rVV10": 0.21, "CCSD(T) on a cluster": 0.16, "HSE06-D3(BJ)": 0.22, "rev-vdW-DF2": 0.12, "RPBE": -0.31, "ωB97M-V": 0.23}, {"member": "PF₅", "note": "Its own record lists a doubt. It counts from a form of the surface 0.13 eV below the prepared one.", "r²SCAN+rVV10": -0.1, "HSE06-D3(BJ)": 0.0, "rev-vdW-DF2": -0.1, "RPBE": 0.14, "ωB97M-V": -0.11}], "agreement": {"margin": 0.03, "all methods but RPBE and CCSD(T) on a cluster": {"on_each_member's_sign": {"agree": 6, "disagree": 1, "too_close_to_tell": 1}, "on_each_pair's_order": {"agree": 26, "disagree": 1, "too_close_to_tell": 1}}, "all methods": {"on_each_member's_sign": {"agree": 4, "disagree": 4}, "on_each_pair's_order": {"agree": 20, "disagree": 6, "too_close_to_tell": 2}}, "HSE06-D3(BJ) against r²SCAN+rVV10": {"on_each_member's_sign": {"agree": 6, "disagree": 0, "too_close_to_tell": 2}, "on_each_pair's_order": {"agree": 26, "disagree": 1, "too_close_to_tell": 1}, "mean_difference": 0.124, "mean_absolute_difference_as_percent_of_the_mean_size": 24.3, "mean_absolute_difference_in_changes_between_members_as_percent_of_their_mean_size": 12.7}, "rev-vdW-DF2 against r²SCAN+rVV10": {"on_each_member's_sign": {"agree": 7, "disagree": 0, "too_close_to_tell": 1}, "on_each_pair's_order": {"agree": 27, "disagree": 0, "too_close_to_tell": 1}, "mean_difference": -0.035, "mean_absolute_difference_as_percent_of_the_mean_size": 6.9, "mean_absolute_difference_in_changes_between_members_as_percent_of_their_mean_size": 4.1}, "ωB97M-V against r²SCAN+rVV10": {"on_each_member's_sign": {"agree": 7, "disagree": 0, "too_close_to_tell": 1}, "on_each_pair's_order": {"agree": 28, "disagree": 0}, "mean_difference": 0.0675, "mean_absolute_difference_as_percent_of_the_mean_size": 13.8, "mean_absolute_difference_in_changes_between_members_as_percent_of_their_mean_size": 9.8}, "RPBE against r²SCAN+rVV10": {"on_each_member's_sign": {"agree": 4, "disagree": 3, "too_close_to_tell": 1}, "on_each_pair's_order": {"agree": 21, "disagree": 6, "too_close_to_tell": 1}, "mean_difference": -0.28, "mean_absolute_difference_as_percent_of_the_mean_size": 74.2, "mean_absolute_difference_in_changes_between_members_as_percent_of_their_mean_size": 47.8}, "CCSD(T) on a cluster against r²SCAN+rVV10": {"on_each_member's_sign": {"agree": 3, "disagree": 0, "too_close_to_tell": 2}, "on_each_pair's_order": {"agree": 9, "disagree": 0, "too_close_to_tell": 1}, "mean_difference": -0.054, "mean_absolute_difference_as_percent_of_the_mean_size": 24.1, "mean_absolute_difference_in_changes_between_members_as_percent_of_their_mean_size": 8.9}}}]}